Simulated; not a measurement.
{"material": "amorphous SiO₂/largely crystalline HfO₂ with an oxide layer of 75% Sr and 25% In", "family": "dipole layers between amorphous silica and largely crystalline hafnia", "design": {"dopant": "Sr", "codopant": "In", "share": 25}, "added_cations_1e14_per_cm2": {"In": 1.81, "Sr": 5.44}, "method": "Learned potentials made this structure. NEP89 quenched the two films, and PET-MAD relaxed them, and then, with every mass set to 25 u, melted the middle of the stack at 5000 K, held it at 3200 K for 4.5 ps, cooled it to 1400 K in 9 ps and then to 100 K, and relaxed it. r²SCAN at 500 eV (PAW, Γ point, dipole correction) then relaxed it for up to 12 steps, towards 0.12 eV/Å. Atoms tagged 0 stayed where the potentials put them, and those tagged 2 moved as one body. The undoped stacks' and crystalline oxides' values were calculated beforehand in the DFT code, with the same PAW files. A threshold shift is the vacuum step of a blank, which is the same stack with a layer of HfO₂, less this stack's.", "check_against_measurements": "This method missed its check: for six elements, differences between mean shifts were 0.32 V off, where 0.25 was allowed and predicting no change gives 0.44. That supports a large change's direction, and not its size. The other quantities are unchecked. No measured shift was compared for In. Measured with Sr alone, in other stacks: the most negative of five caps of unknown dose (Kirsch et al., Applied Physics Letters, 2008), whose shifts were 0.25 to 0.6 V in size (Sivasubramani et al., VLSI Symposium 2007).", "limits": "There is no silicon channel, gate metal or fixed charge, and the layer was put at the interface by hand. The potentials have no explicit long-range electrostatics. PET-MAD's energies favour large dipoles more than r²SCAN's do, so it probably exaggerates differences between layers. The slab's free faces can set its gap. The melt's height is fixed by an assumed volume for each oxide, which the added thickness mostly repeats.", "note": "This is one small glass. Its step scatters from glass to glass by 0.6 to 1.2 V, depending on the layer, so only the mean of many is a prediction. A state's shares are as the DFT code divides it among the atoms, and another division would give other shares.", "zero_of_the_shifts": "The blank only adds HfO₂ to HfO₂, which should shift nothing, yet its vacuum step lies 0.26 ± 0.05 V from that of the stack with no layer, for an unknown cause. So the zero of these shifts is unsure by about that much, and those from the blank were mostly more negative than the measured ones.", "threshold_shift_of_all_cells_V": {"mean": -1.067, "standard_error": 0.08, "cells": 127, "mean_from_the_stack_with_no_layer": -0.805}, "r2SCAN": {"vacuum_step_hafnia_less_silica_eV": 0.082, "slab_gap_eV": 2.139, "highest_filled_state_shares": {"Si": 0.01, "O": 0.94, "Hf": 0.01, "Sr": 0.02, "In": 0.02}, "lowest_empty_state_shares": {"Si": 0.5, "O": 0.5, "Hf": 0.0, "Sr": 0.0, "In": 0.0}, "threshold_shift_V": -1.475, "largest_force_left_eV_per_angstrom": 0.106, "dopants": {"In": {"effective_coordination_number": 4.76, "oxygen_bond_angstrom": 2.142, "share_of_its_oxygens_on_Si": 0.7, "share_of_its_oxygens_on_Hf": 0.2}, "Sr": {"effective_coordination_number": 5.38, "oxygen_bond_angstrom": 2.558, "share_of_its_oxygens_on_Si": 0.62, "share_of_its_oxygens_on_Hf": 0.46}}, "Si_O_Si_bridges": 40, "oxygens_on_one_Si": 15, "O_O_bonds": 0}, "structure_from_the_learned_potentials": {"cell_angstrom": [10.5, 10.5, 29.0], "elements": "Si O O O O O O O O O Si Si O Si O O O O O Si O O Si Si Si O O Si O O O O O Si Si Si Si O O O Si O Si O O Si O Si O O O O O O O Si Si O O Si O Si Si O O Si O O O O O Si Hf Hf O Hf Hf O O O Hf O Hf O O O O O O O O O O O Hf Hf O O O O O O O O O O O Hf O O O Hf O Hf Hf O Hf O O Hf O Hf Hf O O Hf O O Hf O O Hf Hf O Hf O O O Hf O Hf O O Hf Sr Sr Sr Sr Sr O O In O O O O Sr O O O In", "tags": "01001000000011111010000110011010001111010101011010101011001001100001111011121212221222222221112211222112122112121211121212221112211121211112122111111111111111111", "positions_angstrom": [[1.001, 0.464, 6.269], [0.81, 9.31, 10.183], [0.733, 9.462, 5.642], [10.414, 1.648, 5.927], [3.905, 5.969, 11.443], [9.079, 9.995, 8.606], [3.467, 5.588, 7.481], [7.79, 6.24, 5.281], [2.524, 7.428, 5.656], [0.857, 7.606, 7.594], [3.625, 1.691, 6.732], [9.263, 5.832, 5.863], [10.035, 3.22, 15.738], [4.253, 6.862, 12.791], [8.002, 3.114, 13.031], [2.117, 1.354, 11.484], [2.924, 7.648, 13.254], [1.061, 4.887, 7.83], [3.541, 3.46, 12.004], [0.24, 6.236, 8.224], [2.949, 3.075, 7.219], [9.174, 3.035, 7.96], [0.988, 7.881, 5.991], [8.966, 3.605, 11.905], [2.936, 4.717, 11.207], [4.939, 6.402, 5.333], [7.831, 2.153, 5.903], [8.658, 3.141, 16.582], [0.01, 6.306, 9.805], [4.55, 7.909, 7.413], [4.565, 1.587, 10.354], [6.599, 3.22, 7.96], [0.977, 0.293, 7.875], [2.572, 4.368, 8.093], [0.479, 1.416, 11.493], [0.112, 10.35, 9.192], [0.12, 6.065, 11.401], [7.23, 9.075, 10.476], [10.41, 6.859, 5.271], [5.337, 8.058, 12.202], [3.802, 6.824, 6.448], [10.318, 0.336, 12.484], [9.294, 2.764, 6.337], [8.011, 3.508, 10.457], [5.089, 1.95, 6.065], [5.718, 8.449, 10.689], [2.846, 4.242, 9.657], [7.906, 3.385, 8.938], [8.742, 4.069, 18.004], [3.947, 0.714, 7.966], [4.44, 1.278, 13.021], [9.305, 6.053, 7.488], [10.405, 1.266, 9.98], [6.349, 5.993, 7.443], [1.44, 5.146, 11.72], [3.68, 1.843, 11.755], [7.565, 9.588, 8.937], [6.233, 4.165, 5.506], [0.158, 7.335, 12.339], [6.339, 5.727, 5.836], [6.504, 0.295, 8.711], [4.908, 0.438, 9.256], [1.473, 9.784, 15.305], [2.498, 0.951, 5.821], [7.126, 8.416, 7.918], [6.422, 2.822, 6.373], [9.533, 4.225, 5.611], [10.402, 2.897, 11.866], [5.694, 7.128, 9.725], [7.361, 3.647, 15.812], [4.662, 9.516, 10.03], [5.906, 7.376, 8.148], [1.732, 3.02, 19.579], [8.483, 2.774, 19.669], [9.061, 6.454, 15.003], [8.678, 7.082, 23.3], [5.186, 8.289, 19.449], [1.675, 8.337, 21.716], [8.917, 9.416, 17.97], [1.678, 0.362, 21.911], [3.427, 9.749, 22.2], [5.177, 8.337, 21.718], [7.04, 10.489, 17.159], [10.431, 5.933, 23.724], [3.427, 3.126, 23.671], [8.678, 5.61, 21.914], [10.428, 8.372, 23.673], [5.176, 3.086, 21.715], [6.924, 3.125, 23.67], [6.927, 8.375, 23.675], [3.429, 0.686, 23.724], [2.817, 9.374, 16.142], [3.678, 1.736, 19.214], [3.477, 9.528, 20.061], [3.428, 4.498, 22.2], [10.428, 9.747, 22.202], [2.056, 10.175, 13.835], [5.345, 4.247, 17.999], [10.428, 3.124, 23.669], [6.927, 0.685, 23.729], [1.678, 3.087, 21.715], [6.979, 9.438, 19.988], [0.622, 6.678, 16.96], [3.428, 5.935, 23.727], [6.892, 6.949, 19.946], [8.677, 8.337, 21.718], [5.18, 0.361, 21.91], [9.33, 7.872, 16.208], [3.392, 4.148, 20.1], [5.176, 5.612, 21.911], [8.572, 6.731, 17.949], [6.927, 9.748, 22.204], [2.63, 4.226, 15.367], [1.679, 7.082, 23.298], [5.146, 3.009, 19.557], [6.335, 0.884, 15.644], [10.43, 0.298, 18.308], [8.677, 0.361, 21.915], [8.644, 1.563, 17.232], [5.178, 1.832, 23.298], [10.44, 4.232, 20.093], [8.677, 1.833, 23.3], [5.177, 7.082, 23.3], [6.926, 5.936, 23.724], [6.818, 1.793, 19.209], [3.283, 0.236, 17.806], [0.046, 7.011, 19.689], [10.428, 0.685, 23.725], [1.679, 1.834, 23.298], [3.335, 7.14, 19.256], [1.548, 9.59, 18.245], [1.766, 8.223, 19.674], [6.926, 4.498, 22.199], [10.146, 1.691, 19.701], [10.429, 4.498, 22.199], [5.558, 7.028, 17.806], [6.985, 4.28, 20.081], [7.818, 9.205, 15.766], [8.62, 8.206, 19.644], [1.68, 5.612, 21.908], [10.381, 5.524, 18.369], [3.424, 8.376, 23.67], [8.677, 3.087, 21.716], [6.822, 5.658, 18.437], [1.093, 6.082, 14.523], [4.489, 9.851, 14.414], [7.348, 5.349, 13.999], [3.435, 5.712, 17.299], [4.913, 2.903, 15.017], [1.487, 4.282, 18.04], [10.318, 9.552, 20.097], [1.202, 9.106, 12.277], [0.547, 0.49, 15.975], [5.047, 6.034, 13.898], [1.504, 1.638, 18.058], [0.363, 8.596, 15.086], [8.846, 0.97, 14.392], [5.193, 9.82, 17.895], [3.468, 1.469, 16.27], [9.289, 5.206, 11.9], [1.6, 2.654, 16.158]]}, "structure_after_r2SCAN": {"cell_angstrom": [10.5, 10.5, 29.0], "elements": "Si O O O O O O O O O Si Si O Si O O O O O Si O O Si Si Si O O Si O O O O O Si Si Si Si O O O Si O Si O O Si O Si O O O O O O O Si Si O O Si O Si Si O O Si O O O O O Si Hf Hf O Hf Hf O O O Hf O Hf O O O O O O O O O O O Hf Hf O O O O O O O O O O O Hf O O O Hf O Hf Hf O Hf O O Hf O Hf Hf O O Hf O O Hf O O Hf Hf O Hf O O O Hf O Hf O O Hf Sr Sr Sr Sr Sr O O In O O O O Sr O O O In", "tags": "01001000000011111010000110011010001111010101011010101011001001100001111011121212221222222221112211222112122112121211121212221112211121211112122111111111111111111", "positions_angstrom": [[1.001, 0.464, 6.269], [0.829, 9.387, 10.187], [0.733, 9.462, 5.642], [10.414, 1.648, 5.927], [3.852, 6.094, 11.424], [9.079, 9.995, 8.606], [3.467, 5.588, 7.481], [7.79, 6.24, 5.281], [2.524, 7.428, 5.656], [0.857, 7.606, 7.594], [3.625, 1.691, 6.732], [9.263, 5.832, 5.863], [9.976, 3.999, 15.539], [4.142, 6.984, 12.797], [7.99, 3.251, 12.993], [2.128, 1.527, 11.361], [2.808, 7.773, 13.209], [1.061, 4.887, 7.83], [3.561, 3.578, 11.987], [0.24, 6.236, 8.224], [2.949, 3.075, 7.219], [9.174, 3.035, 7.96], [0.988, 7.881, 5.991], [8.974, 3.725, 11.887], [2.916, 4.818, 11.197], [4.939, 6.402, 5.333], [7.831, 2.153, 5.903], [8.577, 3.766, 16.328], [-0.022, 6.356, 9.784], [4.55, 7.909, 7.413], [4.588, 1.681, 10.29], [6.599, 3.22, 7.96], [0.977, 0.293, 7.875], [2.572, 4.368, 8.093], [0.491, 1.53, 11.422], [0.103, 10.391, 9.195], [0.119, 6.174, 11.379], [7.216, 9.088, 10.477], [10.41, 6.859, 5.271], [5.312, 8.094, 12.203], [3.802, 6.824, 6.448], [10.325, 0.467, 12.415], [9.294, 2.764, 6.337], [8.042, 3.66, 10.429], [5.089, 1.95, 6.065], [5.693, 8.485, 10.696], [2.848, 4.291, 9.657], [7.906, 3.385, 8.938], [8.581, 4.694, 17.76], [3.947, 0.714, 7.966], [4.493, 1.418, 12.932], [9.305, 6.053, 7.488], [10.384, 1.339, 9.92], [6.349, 5.993, 7.443], [1.419, 5.241, 11.685], [3.697, 1.957, 11.689], [7.565, 9.588, 8.937], [6.233, 4.165, 5.506], [0.112, 7.47, 12.271], [6.339, 5.727, 5.836], [6.504, 0.295, 8.711], [4.914, 0.474, 9.257], [1.401, 10.26, 15.109], [2.498, 0.951, 5.821], [7.126, 8.416, 7.918], [6.422, 2.822, 6.373], [9.533, 4.225, 5.611], [10.4, 3.013, 11.781], [5.68, 7.164, 9.726], [7.252, 4.241, 15.591], [4.651, 9.57, 10.049], [5.906, 7.376, 8.148], [1.577, 3.664, 19.345], [8.339, 3.424, 19.433], [8.756, 7.052, 14.805], [8.48, 7.698, 23.066], [4.983, 8.875, 19.215], [1.477, 8.952, 21.481], [8.727, 10.056, 17.775], [1.48, 0.978, 21.676], [3.229, 10.364, 21.965], [4.979, 8.952, 21.483], [6.877, 11.222, 17.177], [10.232, 6.548, 23.489], [3.229, 3.742, 23.436], [8.48, 6.226, 21.68], [10.23, 8.988, 23.438], [4.978, 3.702, 21.48], [6.725, 3.74, 23.436], [6.729, 8.991, 23.441], [3.231, 1.301, 23.49], [2.651, 9.828, 16.072], [3.496, 2.361, 19.001], [3.284, 10.137, 19.812], [3.23, 5.113, 21.965], [10.23, 10.363, 21.968], [2.146, 10.428, 13.673], [5.154, 4.861, 17.747], [10.23, 3.74, 23.434], [6.728, 1.301, 23.494], [1.48, 3.703, 21.48], [6.792, 10.06, 19.724], [0.396, 7.279, 16.722], [3.23, 6.551, 23.492], [6.674, 7.545, 19.71], [8.479, 8.953, 21.483], [4.981, 0.977, 21.676], [9.093, 8.466, 15.993], [3.241, 4.762, 19.869], [4.978, 6.227, 21.676], [8.376, 7.358, 17.741], [6.729, 10.363, 21.97], [2.477, 4.677, 15.166], [1.481, 7.698, 23.063], [4.962, 3.641, 19.315], [6.186, 1.529, 15.639], [10.235, 0.92, 18.154], [8.478, 0.976, 21.68], [8.642, 2.194, 16.961], [4.98, 2.448, 23.063], [10.204, 4.83, 19.855], [8.479, 2.449, 23.065], [4.979, 7.698, 23.066], [6.728, 6.552, 23.49], [6.685, 2.387, 18.817], [3.098, 0.799, 17.671], [-0.143, 7.622, 19.467], [10.23, 1.301, 23.49], [1.481, 2.45, 23.063], [3.139, 7.746, 19.0], [1.334, 10.221, 18.067], [1.571, 8.812, 19.451], [6.728, 5.114, 21.965], [9.949, 2.294, 19.537], [10.23, 5.114, 21.964], [5.373, 7.644, 17.549], [6.783, 4.864, 19.829], [7.636, 9.847, 15.593], [8.424, 8.814, 19.42], [1.482, 6.228, 21.673], [10.198, 6.13, 18.156], [3.226, 8.992, 23.435], [8.479, 3.702, 21.481], [6.625, 6.274, 18.184], [0.727, 6.294, 14.494], [4.56, 10.283, 14.608], [7.282, 5.714, 13.707], [3.275, 6.337, 16.982], [4.792, 3.449, 14.835], [1.351, 4.98, 17.883], [10.112, 10.157, 19.882], [1.204, 9.222, 12.296], [0.536, 1.095, 15.626], [4.902, 6.12, 13.906], [1.302, 2.271, 17.844], [0.151, 9.205, 14.879], [8.758, 1.169, 14.29], [5.01, 10.419, 17.707], [3.353, 1.937, 16.083], [9.298, 5.327, 11.919], [1.471, 3.076, 15.871]]}, "run_times": ["melt and quench of 2 cells with the learned potential PET-MAD, 64 runs (161 atoms): 3,834 to 8,552 s each on 4 vCPUs (AMD EPYC).", "r²SCAN relaxation, 128 runs (161 atoms): 103 to 1,333 s each on 16 vCPUs (AMD EPYC, Intel Xeon).", "HSE06 single point, 4 runs (161 atoms): 414 to 574 s each on 16 vCPUs (AMD EPYC)."]}